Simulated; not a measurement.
{"formula": "ZrAgZn", "space_group": "P6_3/mmc", "property": "Bader charges", "method": {"name": "r²SCAN, with Bader's analysis of the density", "program": "our DFT code", "known_error": "In our tests on over 100 crystals, our DFT code's and VASP's mean charges of an element differed by 0.01 e in the median, and by about 0.3 e at most, in perchlorates, where our DFT code's match a calculation with all the electrons."}, "notes": ["A Bader charge is not an oxidation state: in a salt it's usually smaller, and in an alloy it also counts how the atoms share the space.", "Our own script averages the atoms' charges, and gives any maximum of the density on a bond between two like atoms of a non-metal or metalloid to those atoms.", "Electrons between the atoms, as in an electride, count as an atom's unless the density has a maximum there."], "values": {"mean_charges_e": {"Zr": 1.19, "Ag": -0.89, "Zn": -0.3}, "mean_basin_volumes_Å3": {"Zr": 15.8, "Ag": 20.9, "Zn": 16.1}}, "structure": {"cell": {"a": 4.622, "c": 5.715}, "sites": [["Zr", "2a", 0, 0, 0], ["Ag", "2c", "1/3", "2/3", 0.25], ["Zn", "2d", "1/3", "2/3", 0.75]], "relaxed_in": "r²SCAN", "starting_structure": "a calculated one from the Alexandria database"}, "ground_state": {"method": "r²SCAN", "program": "our DFT code", "energy_above_hull_meV_per_atom": 41, "magnetic_order": "none"}, "run_times": {"this_property": ["Our DFT code, r²SCAN single point with Bader charges (6 atoms, 1,089 k-points): 13 s on 4 vCPUs (AMD EPYC)."]}}